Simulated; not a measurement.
{"formula": "Ba3CeU2O9", "space_group": "P3m1", "property": "refractive index and optical absorption", "method": {"name": "r²SCAN+U by independent particles, moved to HSE06's gap, without excitons, local fields, phonons or spin–orbit coupling", "program": "dft", "known_error": "We have no test on magnets, and in our tests on 54 other crystals with direct gaps over 1.2 eV, it missed the refractive index measured below the gap by 3% on average."}, "notes": ["Spin–orbit coupling, which is left out, splits a partly filled f shell, and may change the gap and this spectrum markedly.", "The onsets share the error of HSE06's gap. We have no test on such magnets, and in our tests on four magnetic dioxides of actinides HSE06 missed the measured gap by 0.3 eV on average.", "The remaining notes are on the crystal's structure and ground state.", "The ground state's moments on uranium are the spins alone, without the orbital moments that spin–orbit coupling brings. The real moments on uranium, and their order, may be quite different, or they may vanish.", "The ground state's two gaps alone don't show whether spin–orbit coupling has inverted the bands.", "In our tests on UO₂, CeO₂ and CeF₃, the gap in r²SCAN+U was about 1 to 3 eV too narrow (against the measured gaps in Chen and Kaltsoyannis, J. Phys. Chem. C 126, 11426, 2022; Lukens et al., Chemical Science, 2023; and Itoh et al., Journal of Luminescence, 2009).", "With spin–orbit coupling a gap in r²SCAN+U is usually too narrow, unless the bands are inverted, so it needn't be nearer the real one than the gap without.", "r²SCAN+U can choose the wrong magnetic order, or give one to a crystal that really has none.", "With a U, an order of the f orbitals can distort a crystal far more than it really does."], "caution": "The crystal's structure or ground state is in some doubt; see the notes after the results.", "structure": {"cell": {"a": 6.308, "c": 7.824}, "sites": [["Ba", "1a", 0, 0, 0], ["Ba", "1b", "1/3", "2/3", 0.3391], ["Ba", "1c", "2/3", "1/3", 0.656], ["Ce", "1a", 0, 0, 0.4723], ["U", "1b", "1/3", "2/3", 0.8044], ["U", "1c", "2/3", "1/3", 0.1303], ["O", "3d", 0.1787, 0.8213, 0.6243], ["O", "3d", 0.51, 0.49, 0.9575], ["O", "3d", 0.8314, 0.1686, 0.2751]], "relaxed_in": "r²SCAN+U (U = 1 eV on Ce and 1 eV on uranium)", "starting_structure": "a calculated one from the Alexandria database"}, "values": {"refractive_index_at_long_wavelengths": 2.03, "electronic_permittivity": 4.14, "refractive_index_at_589_nm": 2.13, "refractive_index_at_589_nm_by_polarisation": {"across c": 2.15, "along c": 2.09}, "birefringence_at_long_wavelengths": 0.005, "birefringence_at_589_nm": 0.062, "abbe_number": null, "onset_of_direct_absorption_at_1_per_μm_eV": 2.25, "onset_above_band_gap_eV": 0.24, "onset_of_direct_absorption_at_10_per_μm_eV": 5.59, "direct_absorption_at_589_nm_per_μm": 0.47, "efficiency_of_an_ideal_solar_cell_0.5_μm_thick_by_direct_absorption_percent": 16.7}, "ground_state": {"method": "r²SCAN+U", "program": "dft", "energy_above_hull_meV_per_atom": 60, "magnetic_order": "ferrimagnetic", "kind_of_order_is_decided_in_this_method": false}, "notes_on_the_results": {"notes": ["Every transition is moved up by 1.12 eV, which makes the least direct gap 2.01 eV, as in HSE06. That is also its band gap.", "The transition across r²SCAN+U's least direct gap, at A, is forbidden or nearly so: its Kane energy 2|p|²/m is under 0.01 eV. No transition at that point up to 3.0 eV higher has a mean Kane energy of 1 eV.", "Some polarisation reaches 1 per μm at 2.05 eV, and each has done so by 2.24 eV. But they don't all reach it at once until 2.44 eV. By axis, it is first reached at 2.24 eV across c and 2.05 eV along c.", "Up to 9 eV, the mean ε₂, smoothed by 0.1 eV, has peaks of 0.80 at 2.5 eV, 0.39 at 4.2 eV and 7.7 at 8.3 eV.", "Light of 589 nm lies above the direct gap, so the index there is the real part of a complex one, which we haven't tested and which can change fast with the wavelength. The mean index doesn't rise from 656 nm to 486, where it is 2.11 and 2.06, so it has no Abbe number.", "Sunlight (AM1.5G) offers 14.3 mA/cm² above the band gap of 2.01 eV, of which a film 500 nm thick on a mirror, with no reflection at its front, absorbs 10.7. With only the radiative loss of a perfect absorber with that gap, a film's efficiency would be 16.7%. That is as uncertain as the absorption near the edge.", "The shift exceeds the gap that it corrects, so the strength of the absorption near the edge is uncertain. Where that absorption is strong, the index is uncertain too, even at long wavelengths. In a magnet one shift for all transitions is crude, and those within an ion's own shell, which colour many such crystals, are missing. With uranium, spin–orbit coupling could lower the edge by anything from almost nothing to about 1.2 eV, and no value from this spectrum is corrected for that. If p, d or f levels of uranium form a band edge, spin–orbit coupling mixes them, which can brighten a weak or forbidden transition, though not one that parity forbids, and can shrink the spread between polarisations. r²SCAN+U misplaces the f levels of Ce and uranium, so the transitions from or to them are unreliable.", "The remaining notes are on the crystal's structure and ground state.", "The crystal's relaxation began in space group P-3m1 with 15 atoms in the primitive cell, and didn't keep that symmetry.", "The magnetic order is undecided, since the lowest states are too close to rank with confidence."]}, "run_times": {"this_property": ["HSE06 single point with band energies, 2 runs (15 atoms, 36 k-points, bands at 6 k-points, spin-polarised): 2.9 to 13 min each on 16 vCPUs.", "PBEsol+U single point, 2 runs (15 atoms, 18 k-points, spin-polarised): 51 s each on 4 vCPUs (Intel Xeon).", "PBEsol+U search for the lowest filling of the orbitals (15 atoms, 18 k-points, spin-polarised, light settings): 5.1 min on 4 vCPUs (Intel Xeon).", "r²SCAN+U single point with independent-particle optics, 2 runs (15 atoms, 144 k-points, spin-polarised): 4.5 min (1 k-point for the optics, 72 empty bands) and 59 min (105 empty bands, k·p interpolation between the k-points) on 4 vCPUs (Intel Xeon).", "Together these used 9.0 vCPU-hours."]}}